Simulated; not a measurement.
{"subject": "BP with Sn on 3.12% of the B sites (1.3×10²¹ cm⁻³)", "series": ["Dopants on 3.12% of the B sites of BP (1.3×10²¹ cm⁻³)", "Sn on B in BP"], "host": {"name": "BP", "space_group": "F-43m", "conventional_vectors_ang": {"a": [4.536, 0.0, 0.0], "b": [0.0, 4.536, 0.0], "c": [0.0, 0.0, 4.536]}, "about": "Its lattice was relaxed beforehand in our DFT code, with r²SCAN.", "conduction_edge_at": "0.82 of the way from Γ to X", "valence_edge_at": "Γ"}, "cell": {"about": "One neutral dopant in a periodic cell with the undoped lattice, so the dopants form an ordered array, all of them substitutional, with no pairs, clusters or compensating defects. It doesn't show whether so much can be dissolved, or how much of it would be active in a real sample. In particular, one neutral dopant can't form a negative DX centre by taking another's electron.", "formula": "B31P32Sn", "nearest_dopants_apart_ang": 9.1, "vectors_ang": [[9.072, 0.0, 0.0], [0.0, 9.072, 0.0], [0.0, 0.0, 9.072]]}, "structure": {"method": "r²SCAN in VASP 6.6.1 (our patched build), on a k-mesh of 3×3×3, through Γ, with our own optimiser. PBEsol first relaxed 6 starts with no symmetry in a cell of 64 atoms: the dopant on its site, with its neighbours moved out or in, with a bond broken in either of two ways, and shaken. r²SCAN then relaxed the lowest few there, each with the symmetry that it nearly had, and the best once more with no symmetry and a bond stretched. A form with less symmetry is taken only if it's lower by about 0.03 eV. In r²SCAN, a dopant whose valence differs from the replaced atom's began with a moment, and unless one is given lost it, or was lower without it. A hybrid's own relaxation, which wasn't run, might trap a carrier that this leaves free.", "site": "B site, beside 4 P", "point_group": "-43m", "keeps_the_site's_symmetry": true, "dopant's_move_ang": 0.0, "bonds_ang": ["P 2.321", "P 2.321", "P 2.321", "P 2.321"], "the_replaced_atom's_bonds_ang": ["P 1.964", "P 1.964", "P 1.964", "P 1.964"], "atoms_near_the_dopant_ang": ["Sn 0.000 0.000 0.000", "P -1.340 1.340 -1.340", "P -1.340 -1.340 1.340", "P 1.340 1.340 1.340", "P 1.340 -1.340 -1.340", "B -0.002 2.323 2.323", "B 0.002 2.323 -2.323", "B 0.002 -2.323 2.323", "B -0.002 -2.323 -2.323", "B 2.323 -0.002 2.323", "B 2.323 0.002 -2.323", "B 2.323 2.323 -0.002", "B 2.323 -2.323 0.002", "B -2.323 0.002 2.323", "B -2.323 -0.002 -2.323", "B -2.323 2.323 0.002", "B -2.323 -2.323 -0.002", "P -1.134 1.134 3.409", "P -1.134 3.409 1.134", "P -1.134 -3.409 -1.134", "P -1.134 -1.134 -3.409", "P 1.134 1.134 -3.409", "P 1.134 3.409 -1.134", "P 1.134 -3.409 1.134", "P 1.134 -1.134 3.409", "P 3.409 1.134 -1.134", "P 3.409 -1.134 1.134", "P -3.409 1.134 1.134", "P -3.409 -1.134 -1.134"]}, "lattice_strain": {"method": "r²SCAN in VASP 6.6.1 (our patched build): the doped cell's stress, less the undoped cell's and corrected for the plane waves' cutoff and the forces left on its atoms, over the host's stiffness. This is the strain that would free the cell, to first order, averaged over the dopant's orientations. It includes the free carriers' own effect. The bands below are at the undoped lattice, and the gap's further change is the undoped host's under this strain, in r²SCAN.", "known_error": "Against measured lattices, for 17 dopants in Si, Ge, diamond, GaAs, GaSb and two oxides, the median error in the strain over the dopants' density was 0.25 Å³, or 9%, with every sign right, which passed our check. In those oxides, Nb's in SrTiO₃ was 1% too large, and Sn's in In₂O₃ 37% too small. It has no layered host.", "mean_linear_strain_percent": 0.977, "linear_strain_over_the_dopants'_density_ang3": 7.3, "gap's_further_change_eV": 0.04}, "bands": {"method": "Each method is a self-consistent run in VASP 6.6.1 (our patched build) on the structure above, with a Gaussian smearing of 0.08 eV and no spin–orbit coupling. Our own script unfolds its orbitals by projecting them on the host's Bloch states. A doped cell's band edge is where most of the weight of the host's edge state has gone, so the dopant's own states may lie in the gap beyond it. Where the dopant splits degenerate states, an edge or valley is the mean of those that fold onto one k-point of the cell. Changes are from the same cell with no dopant, and an edge's own shift is against the mean potential at the cores of the host's atoms beyond the dopant's neighbours. A share on an atom is that of the weight within all the atoms' spheres. Carriers count as free where over half of their orbital (or 35%, if that gives a whole number of them) lies on the host's few states nearest the edge, or nearly all on its nearest dozen, and the edge itself holds some. Two filled orbitals that share one such state evenly count as one. The plane waves reach 330 eV, with the PAW files B_GW, P_GW and Sn_d. The undoped host's Fermi surface for that many carriers comes from fine k-meshes of its primitive cell, in the same method, at 0 K, and gives the rigid bands' values. The unfolded band's shift and slope at 4 pairs of k-points then give the values with the dopant, and those with the same carriers in a uniform background in its place. Those points lie away from the array's Bragg planes, on HSE06's surface for the nearest of 0.5, 1, 2 or 3 carriers in the cell. An ordered array also slows an orbital just by mixing in the host's states that it folds nearby, as a random alloy wouldn't. So the slope is divided by that which the same mixture of up to 14 of the nearest would have in the rigid bands. The Fermi level and the edges keep the array's repulsion between those states, except among nearly level ones, whose mean is taken. The optical mass is ne²/ε₀ωp², with ωp unscreened, so a measured plasma edge lies lower by about √ε∞. It has no enhancement by phonons. None of these functionals has the carriers' dynamical screening, which narrows a real doped crystal's gap, and only the hybrid has part of their exchange. The array folds host states near the conduction edge onto each other, and the dopant's self-consistent potential mixes them. The scattering potential is the root-mean-square matrix element between those that first become nearly level, about 0.04 eV from the edge and 0.69 Å⁻¹ apart, times the cell's volume. Where a second band is nearly level at the same wavevector, the mean includes the element with it too, which may be zero by symmetry. In the Born approximation the rate of scattering between them goes as its square. It isn't a mobility, and says nothing of scattering between other states. It's left out where the dopant mixes them strongly with further levels.", "known_error": "The masses missed our check against measured plasma energies: for 10 pairs of host and dopant, HSE06's median error was 32%, and the meta-GGAs' 19 to 34%. In HSE06, Mo in In₂O₃ got no mass, and counts as a miss. P in Ge was within 1%, Sn in In₂O₃ about 10% too light, C in GaAs 45% too heavy, and Nb in SrTiO₃ 65% too light. Two labs' masses for Al in ZnO themselves differ by a factor of 1.8. The rise of the absorption edge, or of the Fermi level over the valence edge, missed our check: for 10 donors in oxides and GaN, HSE06's was always above the measured one, by a median of 0.24 eV, or 82%, and the meta-GGAs' by 0.23 to 0.29 eV. It had the right order in 39 of the 41 pairs of one lab's samples that differ by over 0.05 eV. The gap's narrowing by carriers missed our check: for Si in β-Ga₂O₃ and Zn in GaAs, HSE06 gave only about 12% of that inferred from measurements, and the meta-GGAs about 5%. In our tests on F in ZnO and Al in Si, a cutoff of 620 eV with finer grids moved the meta-GGAs' change of gap, Fermi level and mass by at most 1%. For Al in 54 atoms of Si, a finer k-mesh moved HSE06's by 3%, 1% and under 1%. The array's shape matters. For 147 dopants in two shapes of cell, scaled to one concentration, r²SCAN's change of gap differed by a median of 0.012 eV (28% of it), and for one in ten by over 0.04 eV, or more than its own size. Between two shapes of cell, for 120 donors and acceptors in r²SCAN, the dopant's effect on the Fermi level differed by a median of 0.006 eV (2% of its depth), and for one in ten by over 0.04 eV (9%). Its effect on the mass differed by under 4% of the mass for nine in ten.", "HSE06, a screened hybrid": {"k_mesh": "2×2×2, shifted off Γ", "spin": "It was run without spin.", "outcome": "Each dopant gives 1 free electron to the host's conduction band, or 1.3×10²¹ cm⁻³.", "undoped_gap_eV": 1.961, "gap_change_eV": -0.181, "conduction_edge": {"shift_eV": -0.145, "weight_kept_percent": 95, "on_the_dopant_percent": 5.2}, "valence_edge": {"shift_eV": 0.036, "weight_kept_percent": 94, "on_the_dopant_percent": 3.6}, "free_electrons": {"with_the_dopant": {"fermi_level_above_the_conduction_edge_eV": 0.275, "fermi_level_above_the_valence_edge_eV": 2.056, "optical_mass_in_electron_masses": 0.404, "unscreened_plasma_energy_eV": 2.14}, "undoped_in_a_uniform_background": {"gap_change_eV": -0.033, "fermi_level_above_the_conduction_edge_eV": 0.312, "optical_mass_in_electron_masses": 0.406, "unscreened_plasma_energy_eV": 2.13}, "undoped_with_rigid_bands": {"fermi_level_above_the_conduction_edge_eV": 0.31, "optical_mass_in_electron_masses": 0.409, "unscreened_plasma_energy_eV": 2.13, "states_at_the_fermi_level_per_eV_cm3": 6.9e+21}}, "band_at_the_fermi_surface": {"slope_over_the_undoped_band's": 1.01, "at_each_pair_of_k_points": [1.01, 1.01, 1.01, 1.02], "with_only_the_seven_nearest_put_down_to_the_array": 1.02, "with_the_array's_own_slowing": 0.85, "weight_kept_percent": 77, "on_the_dopant_percent": 7.1, "mostly_in_its_shell": "s", "on_the_replaced_atom_when_undoped_percent": 1.2}, "scattering_potential_for_electrons_eV_ang3": 4.0}, "r²SCAN, a meta-GGA": {"k_mesh": "6×6×6, shifted off Γ", "spin": "It was run without spin.", "outcome": "Each dopant gives 1 free electron to the host's conduction band, or 1.3×10²¹ cm⁻³.", "undoped_gap_eV": 1.411, "gap_change_eV": -0.143, "conduction_edge": {"shift_eV": -0.117, "weight_kept_percent": 95, "on_the_dopant_percent": 4.8}, "valence_edge": {"shift_eV": 0.027, "weight_kept_percent": 94, "on_the_dopant_percent": 3.5}, "free_electrons": {"with_the_dopant": {"fermi_level_above_the_conduction_edge_eV": 0.277, "fermi_level_above_the_valence_edge_eV": 1.545, "optical_mass_in_electron_masses": 0.415, "unscreened_plasma_energy_eV": 2.11}, "undoped_in_a_uniform_background": {"gap_change_eV": -0.01, "fermi_level_above_the_conduction_edge_eV": 0.305, "optical_mass_in_electron_masses": 0.412, "unscreened_plasma_energy_eV": 2.12}, "undoped_with_rigid_bands": {"fermi_level_above_the_conduction_edge_eV": 0.304, "optical_mass_in_electron_masses": 0.412, "unscreened_plasma_energy_eV": 2.12, "states_at_the_fermi_level_per_eV_cm3": 6.9e+21}, "rigid_bands'_change_with_spin_orbit_coupling": {"fermi_level's_depth_eV": 0.0, "optical_mass_percent": 0}}, "band_at_the_fermi_surface": {"slope_over_the_undoped_band's": 0.99, "at_each_pair_of_k_points": [0.99, 0.99, 0.99, 1.0], "with_only_the_seven_nearest_put_down_to_the_array": 1.0, "with_the_array's_own_slowing": 0.88, "weight_kept_percent": 81, "on_the_dopant_percent": 6.2, "mostly_in_its_shell": "s", "on_the_replaced_atom_when_undoped_percent": 1.2}, "scattering_potential_for_electrons_eV_ang3": 4.0}, "TASK, a meta-GGA made for band gaps": {"k_mesh": "6×6×6, shifted off Γ", "spin": "It was run without spin.", "outcome": "Each dopant gives 1 free electron to the host's conduction band, or 1.3×10²¹ cm⁻³.", "undoped_gap_eV": 1.479, "gap_change_eV": -0.162, "conduction_edge": {"shift_eV": -0.127, "weight_kept_percent": 94, "on_the_dopant_percent": 4.8}, "valence_edge": {"shift_eV": 0.035, "weight_kept_percent": 94, "on_the_dopant_percent": 3.3}, "free_electrons": {"with_the_dopant": {"fermi_level_above_the_conduction_edge_eV": 0.283, "fermi_level_above_the_valence_edge_eV": 1.599, "optical_mass_in_electron_masses": 0.385, "unscreened_plasma_energy_eV": 2.19}, "undoped_in_a_uniform_background": {"gap_change_eV": -0.019, "fermi_level_above_the_conduction_edge_eV": 0.318, "optical_mass_in_electron_masses": 0.385, "unscreened_plasma_energy_eV": 2.19}, "undoped_with_rigid_bands": {"fermi_level_above_the_conduction_edge_eV": 0.318, "optical_mass_in_electron_masses": 0.385, "unscreened_plasma_energy_eV": 2.19, "states_at_the_fermi_level_per_eV_cm3": 6.4e+21}}, "band_at_the_fermi_surface": {"slope_over_the_undoped_band's": 1.0, "at_each_pair_of_k_points": [1.0, 1.0, 1.0, 1.01], "with_only_the_seven_nearest_put_down_to_the_array": 1.01, "with_the_array's_own_slowing": 0.87, "weight_kept_percent": 77, "on_the_dopant_percent": 6.4, "mostly_in_its_shell": "s", "on_the_replaced_atom_when_undoped_percent": 1.2}, "scattering_potential_for_electrons_eV_ang3": 3.0}, "LAK, a meta-GGA made for gaps and bonding": {"k_mesh": "6×6×6, shifted off Γ", "spin": "It was run without spin.", "outcome": "Each dopant gives 1 free electron to the host's conduction band, or 1.3×10²¹ cm⁻³.", "undoped_gap_eV": 1.767, "gap_change_eV": -0.163, "conduction_edge": {"shift_eV": -0.123, "weight_kept_percent": 95, "on_the_dopant_percent": 5.1}, "valence_edge": {"shift_eV": 0.04, "weight_kept_percent": 94, "on_the_dopant_percent": 3.7}, "free_electrons": {"with_the_dopant": {"fermi_level_above_the_conduction_edge_eV": 0.266, "fermi_level_above_the_valence_edge_eV": 1.87, "optical_mass_in_electron_masses": 0.416, "unscreened_plasma_energy_eV": 2.11}, "undoped_in_a_uniform_background": {"gap_change_eV": -0.011, "fermi_level_above_the_conduction_edge_eV": 0.297, "optical_mass_in_electron_masses": 0.414, "unscreened_plasma_energy_eV": 2.11}, "undoped_with_rigid_bands": {"fermi_level_above_the_conduction_edge_eV": 0.296, "optical_mass_in_electron_masses": 0.415, "unscreened_plasma_energy_eV": 2.11, "states_at_the_fermi_level_per_eV_cm3": 6.9e+21}}, "band_at_the_fermi_surface": {"slope_over_the_undoped_band's": 1.0, "at_each_pair_of_k_points": [1.0, 0.99, 1.0, 1.0], "with_only_the_seven_nearest_put_down_to_the_array": 1.0, "with_the_array's_own_slowing": 0.87, "weight_kept_percent": 79, "on_the_dopant_percent": 6.6, "mostly_in_its_shell": "s", "on_the_replaced_atom_when_undoped_percent": 1.2}, "scattering_potential_for_electrons_eV_ang3": 2.0}, "agreement": "The methods agree on the number of free carriers. At the undoped lattice the gap narrows in HSE06, r²SCAN, TASK and LAK. Against the rigid bands', the optical mass changes by no more than 8% in HSE06, r²SCAN, TASK and LAK."}, "run_times": ["PBEsol relaxation of a doped cell in VASP, 6 runs (64 atoms): 102 to 303 s each on 8 vCPUs (AMD EPYC, Intel Xeon).", "r²SCAN relaxation of a doped cell in VASP (64 atoms): 192 s on 16 vCPUs (Intel Xeon).", "r²SCAN relaxation of a doped cell in VASP (64 atoms): 400 s on 32 vCPUs (AMD EPYC).", "r²SCAN bands of the doped cell in VASP (64 atoms): 431 s on 16 vCPUs (Intel Xeon).", "r²SCAN stress of the doped cell in VASP (64 atoms): 246 s on 8 vCPUs (AMD EPYC).", "r²SCAN stress of the undoped cell in VASP (64 atoms): 683 s on 8 vCPUs (AMD EPYC).", "r²SCAN bands of the undoped cell in VASP (64 atoms): 313 s on 16 vCPUs (Intel Xeon).", "r²SCAN bands of the undoped cell with carriers in a uniform background in VASP (64 atoms): 262 s on 16 vCPUs (Intel Xeon).", "TASK bands of the doped cell in VASP (64 atoms): 289 s on 16 vCPUs (AMD EPYC).", "TASK bands of the undoped cell in VASP (64 atoms): 339 s on 16 vCPUs (AMD EPYC).", "TASK bands of the undoped cell with carriers in a uniform background in VASP (64 atoms): 187 s on 16 vCPUs (AMD EPYC).", "LAK bands of the doped cell in VASP (64 atoms): 496 s on 16 vCPUs (Intel Xeon).", "LAK bands of the undoped cell in VASP (64 atoms): 266 s on 16 vCPUs (Intel Xeon).", "LAK bands of the undoped cell with carriers in a uniform background in VASP (64 atoms): 209 s on 16 vCPUs (AMD EPYC).", "HSE06 bands of the doped cell in VASP (64 atoms): 909 s on 32 vCPUs (AMD EPYC).", "HSE06 bands of the undoped cell in VASP (64 atoms): 605 s on 32 vCPUs (Intel Xeon).", "HSE06 bands of the undoped cell with carriers in a uniform background in VASP (64 atoms): 784 s on 32 vCPUs (AMD EPYC)."]}